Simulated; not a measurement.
{"formula": "VCrAl", "space_group": "P3m1", "property": "orbital make-up of the electronic states", "method": {"name": "r²SCAN, with Löwdin's projections of the states", "program": "our DFT code", "known_error": "In our tests on 61 crystals, our DFT code and VASP agreed within 0.05 eV on a centre and 1 point on a share nine times in ten, but another choice of orbitals often changes a share by 10 to 60% of itself, and typically moves a centre by 0.1 eV, or by 0.3 for an early metal's d and 0.7 for a metal's p."}, "notes": ["Our DFT code projects the states on free atoms' orbitals, made orthogonal by Löwdin's method, and our own script averages over energy, so counts and shares are approximate.", "A shell's centre is the mean energy of the middle 80% of its filled states, over all its element's atoms, and its marks are the means around their 10% and 90% points. Its count includes its share of the bonds, so a formally empty shell has one too.", "Energies are from the Fermi level, and states are counted down to −17 eV. A shell may have gaps between its marks, so its centre is a mean and needn't be a level. Weight in a distant band can pull a mark far out, and the centre too.", "Densities of states are of both spins, and are converged to about 5%, except beside narrow peaks and in dips. Those at the Fermi level are averaged over about 0.1 eV, so beside a steep edge they take in its tail.", "The rest of the states lies in shells that aren't named, such as most elements' outer s, or in no orbital, as between the atoms. Most metals' empty p shells aren't projected on, so their neighbours' counts and shares take in part of that weight.", "The remaining notes are on the crystal's structure and ground state.", "r²SCAN puts the magnetic metals Cr, Fe and Co too low in energy beside many of their compounds, so one that has been made can seem unstable, most of all where that element is among its competing phases.", "r²SCAN can give a metal moments that are too large, or that the real one lacks, and can choose the wrong order."], "caution": "The crystal's structure or ground state is in some doubt; see the notes after the results.", "values": {"filled_shells": {"V 3d": {"electrons_per_atom": 4.0, "centre_eV": -1.2, "lower_mark_eV": -3.2, "upper_mark_eV": -0.3}, "Cr 3d": {"electrons_per_atom": 5.2, "centre_eV": -1.61, "lower_mark_eV": -3.3, "upper_mark_eV": -0.5}, "Al 3p": {"electrons_per_atom": 2.5, "centre_eV": -3.06, "lower_mark_eV": -6.1, "upper_mark_eV": -0.8}}, "states_at_the_fermi_level_per_eV_per_atom": 0.41, "mean_states_per_eV_per_atom_in_ranges_from_the_fermi_level": {"−1.5 to 0 eV": 1.36, "−0.3 to 0 eV": 1.06, "0 to 0.3 eV": 0.34, "0 to 1.5 eV": 0.3}, "shares_at_the_fermi_level_percent": {"V 3d": 47, "Cr 3d": 35, "Al 3p": 7, "the rest": 11}, "states_at_the_fermi_level_per_eV_per_atom_of_its_element": {"V 3d": 0.58, "Cr 3d": 0.44, "Al 3p": 0.085}}, "structure": {"cell": {"a": 4.248, "c": 2.627}, "sites": [["V", "1a", 0, 0, 0], ["Cr", "1b", "1/3", "2/3", 0.2475], ["Al", "1c", "2/3", "1/3", 0.6141]], "relaxed_in": "r²SCAN", "starting_structure": "a calculated one from the Alexandria database"}, "ground_state": {"method": "r²SCAN", "program": "our DFT code", "energy_above_hull_meV_per_atom": 66, "magnetic_order": "antiferromagnetic"}, "notes_on_the_results": {"notes": ["Within 1.5 eV of the Fermi level the density of states, per eV and atom and averaged over about 0.1 eV, is highest (1.95) at −0.60 eV. It stays above half of that from −1.48 to −0.12 eV. Within 1.5 eV of the Fermi level it is lowest (0.064) at +1.00 eV.", "The remaining notes are on the crystal's structure and ground state.", "Another structure of this formula, one from OQMD in space group I4mm, lies 43 meV per atom below the crystal."]}, "run_times": {"this_property": ["Our DFT code, r²SCAN single point with density of states (6 atoms, 700 k-points, 4,212-point k-mesh for the density of states, spin-polarised): 32 s on 16 vCPUs (Intel Xeon)."]}}